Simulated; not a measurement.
{"material": "amorphous Sb₃₃S₆₇", "nominal_atomic_percent": {"S": 67.0, "Sb": 33.0}, "how_its_cells_were_made": "A learned potential (a NEP) cooled 6 melts of about 100 atoms (starting temperature 1200 K) at 0.7 K/ps, under 0.3 GPa, and another, PET-MAD, annealed them. VASP, in r²SCAN+rVV10 without spin, then relaxed each glass's atoms and volume at 0 K. The melts were cooled under a load, which was chosen to bring six trial glasses near their measured densities. So fast a quench leaves more disorder than a real glass has, and the composition may really crystallise or unmix.", "cells": 6, "density": {"method": "The volume that VASP's r²SCAN+rVV10 gave after the learned potential's quench.", "known_error": "It was about 4% under the measured density in 32 chalcogenide glasses and films.", "g_per_cm3": 3.79}, "thermal_conductivity": {"method": "Calculated by the harmonic theory of Allen and Feldman, in r²SCAN+rVV10 without spin, by our plane-wave PAW DFT code. That relaxed each cell's atoms again at its volume, to 0.003 eV/Å, and found its force constants by perturbation theory, at 300 eV and Γ. They were interpolated to 4×4×4 wavevectors, with the long-ranged forces of the Born charges. Those forces are left out in cells 3 and 5, where the filled and empty levels at that k-point, which may be a defect's, lie within 0.5 eV, and the levels there are smeared by 0.05 eV. A mode's diffusivity sums its couplings to the others by the heat flux, and we gave that sum's delta function a Gaussian's standard deviation of 0.48 to 0.52 meV, which is four spacings of the lower half of the modes. The modes have Bose–Einstein statistics, and the structure is frozen at every temperature. Anharmonicity, the long free paths of sound waves, any electrons' heat and a film's interfaces are left out.", "known_error": "It usually reads low, and it failed its check on changes. For about 35 chalcogenide glasses and films at room temperature, it gave a median of about 0.75 of the measured value, and 0.6 to 1.15 for eight in ten. Most bulk selenides read about 0.7, as did Ge₂Sb₂Te₅, the best-measured film, while one laboratory's films and two Te-rich glasses mostly read high. It followed the changes among bulk Ge–Ga–Se glasses, but among like tellurides it did worse than assuming none. Other temperatures are unchecked, and many such glasses soften or crystallise below 600 K.", "numerical_tests": "In tests on about ten chalcogenide cells, another k-point moved the value at 300 K by up to 4%, and the recommended 500 eV by about 1% at most. Leaving out the Born charges' forces lowered it by 2 to 6%. VASP's force constants, with our own sum, gave 7% more in one cell. Twice the atoms moved GeSe₂'s by −1 ± 3%.", "cautions": ["Some of these results are doubtful; see the notes after them."], "at_300_k_w_per_m_k": 0.197, "its_standard_error_over_the_cells": 0.005, "by_cell_at_300_k_w_per_m_k": {"1": 0.2, "2": 0.198, "3": 0.174, "4": 0.21, "5": 0.2, "6": 0.201}, "thermal_diffusivity_at_300_k_mm2_per_s": 0.14, "by_temperature_w_per_m_k": {"100 K": 0.159, "150 K": 0.179, "200 K": 0.188, "250 K": 0.194, "300 K": 0.197, "400 K": 0.201, "500 K": 0.202, "600 K": 0.203}, "notes_on_the_results": {"cautions": ["In cell 6, some interpolated modes away from Γ are imaginary, and are left out."]}}, "minimum_thermal_conductivity": {"method": "Cahill and Pohl's formula, for comparison, with the speeds of sound from Voigt's averages of VASP's r²SCAN+rVV10 elastic constants. For those a learned potential proposed how the ions follow a strain.", "known_error": "It reads high. For about 35 chalcogenides, the value at 300 K was a median 1.3 times the measured one, and 1.1 to 2.1 for eight in ten. Such cells' Young's moduli average about 14% under the measured ones, so the speeds are probably a little low.", "longitudinal_and_transverse_speeds_km_per_s": [2.62, 1.43], "at_300_k_w_per_m_k": 0.33, "at_high_temperature_w_per_m_k": 0.34}, "thermodynamics": {"method": "Our harmonic sums over the same r²SCAN+rVV10 modes of our DFT code, at constant volume.", "known_error": "They weren't checked against measurements. They leave out anharmonicity, expansion, the glass transition and the configurational entropy.", "heat_capacity_j_per_g_k": {"100 K": 0.244, "150 K": 0.305, "200 K": 0.34, "250 K": 0.359, "300 K": 0.372, "400 K": 0.385, "500 K": 0.392, "600 K": 0.395}, "vibrational_entropy_at_300_k_j_per_k_and_mole_of_atoms": 36.0, "zero_point_energy_mev_per_atom": 34.0}, "vibrations": {"method": "Our sums over the same harmonic r²SCAN+rVV10 modes and Allen–Feldman diffusivities of our DFT code, with the cells pooled. A participation ratio is 1 where all atoms share a mode's energy equally.", "known_error": "They weren't checked against measurements. In four cells of various glasses, VASP's wavenumbers agreed within about 5 cm⁻¹ (root mean square). So small a cell describes the lowest band poorly, and overstates a localised mode's participation ratio.", "columns": ["per cent of the modes", "their mean diffusivity in mm²/s", "per cent of the conductivity at 300 K", "their mean participation ratio at Γ", "per cent of the infrared intensity at Γ, by the Born charges of cells 1, 2, 4 and 6"], "by_wavenumber_per_cm": {"0 to 50": [12.0, 0.369, 34.3, 0.35, 2.4], "50 to 100": [20.2, 0.181, 28.1, 0.37, 6.2], "100 to 150": [17.3, 0.111, 14.5, 0.32, 11.8], "150 to 200": [9.8, 0.069, 4.9, 0.18, 14.7], "200 to 250": [7.2, 0.053, 2.7, 0.11, 16.2], "250 to 300": [14.4, 0.098, 9.5, 0.21, 33.7], "300 to 350": [13.1, 0.071, 6.0, 0.18, 12.0], "350 to 400": [1.7, 0.01, 0.1, 0.04, 0.9], "400 to 450": [0.9, 0.0, 0.0, 0.03, 0.2], "450 to 500": [2.1, 0.002, 0.0, 0.03, 1.1], "500 to 550": [1.1, 0.004, 0.0, 0.02, 0.7], "550 to 600": [0.1, 0.0, 0.0, 0.02, 0.0]}}, "run_times": ["r²SCAN+rVV10 relaxation, perturbation theory with a field and Allen–Feldman sums in our DFT code, 4 runs (97 to 103 atoms): 507 to 808 s each on 16 vCPUs (AMD EPYC).", "r²SCAN+rVV10 relaxation, perturbation theory and Allen–Feldman sums in our DFT code, 2 runs (97 atoms): 419 to 472 s each on 16 vCPUs (AMD EPYC)."]}